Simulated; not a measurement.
{"formula": "K3AuSe13", "space_group": "P2/c", "property": "refractive index and optical absorption", "method": {"name": "r²SCAN+rVV10 by independent particles, moved to HSE06's gap, without excitons, local fields, phonons or spin–orbit coupling", "program": "dft", "known_error": "In our tests on 54 crystals with direct gaps over 1.2 eV, it missed the refractive index measured below the gap by 3% on average, while Abbe numbers were about a quarter too high, and absorption near the edge was often only half the measured."}, "notes": ["Local fields, which are strong in a molecule or a molecular ion, would lower the index most along its bonds, and can halve the birefringence. If p, d or f levels of Au form a band edge, spin–orbit coupling mixes them, which can brighten a weak or forbidden transition, though not one that parity forbids, and can shrink the spread between polarisations.", "The onsets share the error of HSE06's gap. In our tests on 150 semiconductors to which it gave 1 to 4 eV, HSE06 missed the measured gap by 0.3 eV on average, and was up to about 1 eV too narrow in ionic ones.", "Coordinates of k are in the reciprocal axes of the conventional cell."], "caution": "The crystal's structure or ground state is in some doubt; see the notes after the results.", "structure": {"cell": {"a": 14.869, "b": 4.859, "c": 13.544, "beta": 94.07}, "sites": [["K", "2e", 0, 0.3277, 0.25], ["K", "4g", 0.2778, 0.299, 0.1615], ["Au", "2b", 0.5, 0.5, 0], ["Se", "2f", 0.5, 0.9052, 0.25], ["Se", "4g", 0.0684, 0.1737, 0.5834], ["Se", "4g", 0.1447, 0.422, 0.4638], ["Se", "4g", 0.1517, 0.1959, 0.7377], ["Se", "4g", 0.2648, 0.1307, 0.4198], ["Se", "4g", 0.3786, 0.1881, 0.5489], ["Se", "4g", 0.4113, 0.3889, 0.8411]], "relaxed_in": "r²SCAN+rVV10", "starting_structure": "a measured one from the Crystallography Open Database"}, "values": {"refractive_index_at_long_wavelengths": 2.83, "electronic_permittivity": 8.0, "refractive_index_at_589_nm": 3.32, "refractive_index_at_589_nm_by_polarisation": {"along b": 2.87, "at 23° from c": 3.49, "at 27° from a": 3.72}, "birefringence_at_long_wavelengths": 0.713, "birefringence_at_589_nm": 0.845, "abbe_number": null, "onset_of_direct_absorption_at_1_per_μm_eV": 1.51, "onset_above_band_gap_eV": 0.12, "onset_of_direct_absorption_at_10_per_μm_eV": 1.96, "direct_absorption_at_589_nm_per_μm": 22, "efficiency_of_an_ideal_solar_cell_0.5_μm_thick_by_direct_absorption_percent": 28.3}, "ground_state": {"method": "r²SCAN+rVV10", "program": "dft", "energy_above_hull_meV_per_atom": 0, "magnetic_order": "none"}, "notes_on_the_results": {"notes": ["Every transition is moved up by 0.49 eV, which makes the least direct gap 1.50 eV, as in HSE06. The band gap in HSE06 is 1.38 eV, and without phonons nothing is absorbed between the two.", "The transition across r²SCAN+rVV10's least direct gap, at a point near k = (0.5, 0.24, 0), is weak: its Kane energy 2|p|²/m is 0.44 eV, as a mean over polarisations. The first transition at that point whose mean Kane energy is 1 eV or more lies 0.50 eV higher.", "Some polarisation reaches 1 per μm at 1.50 eV, and at 1.64 eV all of them do, a spread of 0.13 eV. The first polarisation lies at 39° from c and the last at 43° from a, 90° apart.", "Up to 9 eV, the mean ε₂, smoothed by 0.1 eV, has peaks of 8.4 at 2.6 eV, 7.2 at 3.5 eV and 5.6 at 7.6 eV.", "Light of 589 nm lies above the direct gap, so the index there is the real part of a complex one, which we haven't tested and which can change fast with the wavelength. The mean index doesn't rise from 656 nm to 486, where it is 3.54 and 3.23, so it has no Abbe number.", "Sunlight (AM1.5G) offers 33.6 mA/cm² above the band gap of 1.38 eV, of which a film 500 nm thick on a mirror, with no reflection at its front, absorbs 28.5 by direct transitions. With only the radiative loss of a perfect absorber with that gap, a film's efficiency would be 28.3%.", "The remaining notes are on the crystal's structure and ground state.", "At its size, the gap in r²SCAN+rVV10 is typically 20 to 40% too narrow, by our tests, and can be under half the real one."]}, "run_times": {"this_property": ["HSE06 single point with band energies (34 atoms, 6 k-points, bands at 9 k-points): 64 s on 32 vCPUs (AMD EPYC).", "r²SCAN+rVV10 single point with independent-particle optics (34 atoms, 48 k-points, 426 bands, k·p interpolation between the k-points): 4.3 min on 16 vCPUs (Intel Xeon).", "r²SCAN+rVV10 single point with independent-particle optics (34 atoms, 48 k-points, 1 k-point for the optics, 53 empty bands): 73 s on 16 vCPUs (AMD EPYC).", "Together these used 2.0 vCPU-hours."]}}